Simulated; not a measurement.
{"formula": "LiInHfCl6", "space_group": "P-31c", "property": "Bader charges", "method": {"name": "r²SCAN+rVV10, with Bader's analysis of the density", "program": "our DFT code", "known_error": "In our tests on over 100 crystals, our DFT code's and VASP's mean charges of an element differed by 0.01 e in the median, and by about 0.3 e at most, in perchlorates, where our DFT code's match a calculation with all the electrons."}, "notes": ["A Bader charge is not an oxidation state: in a salt it's usually smaller, and in an alloy it also counts how the atoms share the space.", "Our own script averages the atoms' charges, and gives any maximum of the density on a bond between two like atoms of a non-metal or metalloid to those atoms.", "The values leave out spin–orbit coupling.", "The remaining notes are on the crystal's structure and ground state.", "The gap of a halide in r²SCAN+rVV10 is typically 25 to 35% too narrow, by our tests."], "values": {"mean_charges_e": {"Li": 0.91, "In": 0.86, "Hf": 2.5, "Cl": -0.71}, "mean_basin_volumes_Å3": {"Li": 3.6, "In": 30.8, "Hf": 11.5, "Cl": 32.5}}, "structure": {"cell": {"a": 6.506, "c": 13.476}, "sites": [["Li", "2c", "1/3", "2/3", 0.25], ["In", "2b", 0, 0, 0], ["Hf", "2d", "2/3", "1/3", 0.25], ["Cl", "12i", 0.0101, 0.378, 0.6443]], "relaxed_in": "r²SCAN+rVV10", "starting_structure": "a calculated one from the Alexandria database"}, "ground_state": {"method": "r²SCAN+rVV10", "program": "our DFT code", "energy_above_hull_meV_per_atom": 30, "magnetic_order": "none"}, "notes_on_the_results": {"notes": ["The basins leave out 2% of the cell, where the density is under 0.001 electrons per bohr³."]}, "run_times": {"this_property": ["Our DFT code, r²SCAN+rVV10 single point with Bader charges (18 atoms, 108 k-points): 14 s on 16 vCPUs (Intel Xeon)."]}}